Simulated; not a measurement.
{"formula": "Ti2Co3Zn2", "space_group": "R-3m", "property": "relaxed structure and formation energy", "method": {"name": "r²SCAN", "program": "dft", "known_error": "On magnetic metals in our tests, it missed measured formation enthalpies by 0.08 eV per atom and volumes by 2% on average. Its competing phases and elements may have used any of our builds. Put on one zero, their energies agreed within 0.13 meV per atom in nine of ten, but about one magnetic run in fifty ended in another state."}, "notes": ["A learned potential took the relaxation's first steps, and DFT finished it. No distortion of lower symmetry was looked for, except any that an order of spins or orbitals brings, so the crystal may be unstable against one.", "The hull is built from a list of measured and predicted phases of these elements, in the same method. Most of those were relaxed by a learned potential and then loosely by DFT, which in a few left the potential's cell as it was.", "In our tests the cohesive energies of 22 transition metals missed by 0.4 eV per atom on average, and a compound carries its elements' errors in proportion.", "The states at the Fermi level are averaged over about 0.1 eV.", "A label such as Co1 counts that element's sites, in the structure's order.", "The formation energy is relative to ω-Ti (lower in r²SCAN than its usual form), ferromagnetic fcc Co (lower in r²SCAN than its usual form) and hcp Zn.", "Our list of phases has no other structure of this formula, so none was compared.", "r²SCAN puts the magnetic metals Cr, Fe and Co too low in energy beside many of their compounds, so one that has been made can seem unstable, most of all where that element is among its competing phases. In our tests, the formation energies of CoSb, Co₂P, Zr₂Co, HfCo₂, FeGe, FeSi and Cr₃Si lay about 0.1 to 0.2 eV per atom above measured ones, but those of Pt's alloys with Cr or Fe (CrPt₃, FePt, FePt₃ and Fe₃Pt) lay about as far below.", "r²SCAN can give a metal moments that are too large, or that the real one lacks, and can choose the wrong order."], "values": {"formation_energy_eV_per_atom": -0.176, "energy_above_hull_meV_per_atom": 116, "cohesive_energy_eV_per_atom": 3.96, "band_gap_eV": 0.0, "states_at_fermi_level_per_eV_per_atom": 0.56, "unenhanced_sommerfeld_coefficient_mJ_per_K2_per_mol_of_atoms": 1.32, "density_g_per_cm3": 7.2, "volume_Å3_per_atom": 13.29, "magnetic_order": "antiferromagnetic", "kind_of_order_is_decided_in_this_method": true, "net_moment_μB_per_formula_unit": 0.0, "dimensions_of_bonding": 3, "is_polar": false, "nearest_neighbours_Å": {"Co–Zn": 2.39, "Ti–Co": 2.42}, "neighbours": {"Ti": "7 Co (4 at 2.42 and 3 at 2.58 Å), 3 Zn at 2.81 Å and 3 Ti at 3.11 Å", "Co1": "2 Zn at 2.49 Å, 6 Ti at 2.58 Å and 6 Co at 2.78 Å", "Co2": "4 Zn (1 at 2.39 and 3 at 2.61 Å), 4 Ti at 2.42 Å and 3 Co at 2.78 Å", "Zn": "5 Co (1 at 2.39, 1 at 2.49 and 3 at 2.61 Å), 3 Zn at 2.72 Å and 3 Ti at 2.81 Å"}, "lowest_mixture_of_other_formulas": [{"formula": "Ti3Co4Zn", "space_group": "R-3m", "share_of_atoms": 0.698, "formation_energy_eV_per_atom": -0.363, "structure_is_from": "Alexandria"}, {"formula": "Co2Zn11", "space_group": "I-43m", "share_of_atoms": 0.206, "formation_energy_eV_per_atom": -0.065, "structure_is_from": "the Materials Project"}, {"formula": "TiCo2Zn", "space_group": "Fm-3m", "share_of_atoms": 0.095, "formation_energy_eV_per_atom": -0.268, "structure_is_from": "the Materials Project"}], "energy_above_that_mixture_meV_per_atom": 116}, "structure": {"cell": {"a": 4.128, "c": 18.911}, "sites": [["Ti", "6c", 0, 0, 0.3862], ["Co", "3a", 0, 0, 0], ["Co", "6c", 0, 0, 0.2581], ["Zn", "6c", 0, 0, 0.1318]], "relaxed_in": "r²SCAN", "before_relaxation": {"source": "a calculated one from the Alexandria database", "space_group": "R-3m", "cell": {"a": 4.135, "c": 19.168}, "sites": [["Ti", "6c", 0, 0, 0.3855], ["Co", "3a", 0, 0, 0], ["Co", "6c", 0, 0, 0.2601], ["Zn", "6c", 0, 0, 0.1318]]}}, "run_times": {"relaxation_and_ground_state": ["The learned potential PET-OMat, first guess at the structure, which DFT may not use (7 atoms): 8 s on 4 vCPUs (Intel Xeon).", "r²SCAN single point, 6 runs (7 atoms): from 8 s (500 k-points, light settings) to 22 s (500 k-points, spin-polarised, light settings) on 4 vCPUs (AMD EPYC), summing to 86 s.", "r²SCAN single point, 9 runs (spin-polarised): from 9 s to 41 s (both of those: 14 atoms, 392 k-points, light settings) on 16 vCPUs, summing to 2.6 min.", "r²SCAN relaxation, 2 runs (spin-polarised, 6 steps): 13 s (14 atoms, 256 k-points) and 14 s (7 atoms, 500 k-points) on 16 vCPUs (AMD EPYC).", "r²SCAN single point with band energies (14 atoms, 675 k-points, bands at 144 k-points, spin-polarised): 37 s on 16 vCPUs (AMD EPYC).", "Together these used 65 vCPU-minutes."]}}